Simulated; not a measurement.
{"formula": "CsYTiSe4", "space_group": "P2_1/m", "property": "relaxed structure and formation energy", "method": {"name": "r²SCAN+rVV10", "program": "dft"}, "notes": ["A learned potential took the relaxation's first steps, and DFT finished it. No distortion of lower symmetry was looked for, except any that an order of spins or orbitals brings, so the crystal may be unstable against one.", "The hull is built from a list of measured and predicted phases of these elements, in the same method. Most of those were relaxed by a learned potential and then loosely by DFT, which in a few left the potential's cell as it was.", "In our tests the cohesive energies of 22 transition metals missed by 0.4 eV per atom on average, and a compound carries its elements' errors in proportion.", "A label such as Se1 counts that element's sites, in the structure's order.", "The formation energy is relative to bcc Cs, hcp Y (ferromagnetic in r²SCAN+rVV10, unlike the real metal; the moments lower that metal by about 40 meV per Y atom), ω-Ti (lower in r²SCAN+rVV10 than its usual form) and trigonal Se.", "Our list of phases has no other structure of this formula, so none was compared.", "The gap in r²SCAN+rVV10 is typically 20 to 30% too narrow, by our tests."], "structure": {"cell": {"a": 6.749, "b": 7.034, "c": 9.751, "beta": 109.64}, "sites": [["Cs", "2e", 0.2471, 0.25, 0.4431], ["Y", "2e", 0.2841, 0.25, 0.9557], ["Ti", "2e", 0.7247, 0.25, 0.8358], ["Se", "2e", 0.9285, 0.25, 0.6814], ["Se", "2e", 0.9479, 0.25, 0.0768], ["Se", "4f", 0.4798, 0.5075, 0.801]], "relaxed_in": "r²SCAN+rVV10", "before_relaxation": {"source": "a calculated one from the Alexandria database", "space_group": "P2_1/m", "cell": {"a": 6.845, "b": 7.156, "c": 9.931, "beta": 108.9}, "sites": [["Cs", "2e", 0.2412, 0.25, 0.4422], ["Y", "2e", 0.2881, 0.25, 0.9569], ["Ti", "2e", 0.7325, 0.25, 0.8411], ["Se", "2e", 0.9387, 0.25, 0.6894], ["Se", "2e", 0.9524, 0.25, 0.0771], ["Se", "4f", 0.488, 0.5052, 0.8059]]}}, "values": {"formation_energy_eV_per_atom": -1.686, "energy_above_hull_meV_per_atom": 42, "cohesive_energy_eV_per_atom": 4.66, "band_gap_eV": 1.94, "gap_is_direct": false, "least_direct_gap_eV": 2.0, "density_g_per_cm3": 4.46, "volume_Å3_per_atom": 31.14, "magnetic_order": "none", "dimensions_of_bonding": 3, "is_polar": false, "nearest_neighbours_Å": {"Ti–Se": 2.33, "Y–Se": 2.89, "Cs–Se": 3.46}, "neighbours": {"Cs": "9 Se (8 at 3.46 to 3.86 and 1 at 4.40 Å) and 1 Ti at 4.09 Å [2 more Se at 4.98 Å]", "Y": "8 Se (6 at 2.89 to 2.94 and 2 at 3.82 Å) and 2 Ti at 3.54 and 3.56 Å [1 more Se at 4.23 Å]", "Ti": "4 Se (1 at 2.33, 1 at 2.36 and 2 at 2.40 Å) and 2 Y at 3.54 and 3.56 Å [TiSe₄ tetrahedron, angles 98 to 116°]", "Se1": "1 Ti at 2.36 Å, 1 Y at 2.93 Å and 4 Cs (1 at 3.66, 2 at 3.78 and 1 at 4.40 Å)", "Se2": "1 Ti at 2.33 Å, 3 Y (1 at 2.89 and 2 at 3.82 Å) and 1 Cs at 3.46 Å", "Se3": "1 Ti at 2.40 Å, 2 Y at 2.92 and 2.94 Å and 2 Cs at 3.77 and 3.86 Å"}, "lowest_mixture_of_other_formulas": [{"formula": "CsY3Se5", "space_group": "Pnma", "share_of_atoms": 0.429, "formation_energy_eV_per_atom": -2.151, "structure_is_by_analogy": true}, {"formula": "TiSe2", "space_group": "P-3m1", "share_of_atoms": 0.286, "formation_energy_eV_per_atom": -1.304, "structure_is_from": "the Materials Project"}, {"formula": "Cs2TiSe3", "space_group": "Cmcm", "share_of_atoms": 0.286, "formation_energy_eV_per_atom": -1.516, "structure_is_by_analogy": true}], "energy_above_that_mixture_meV_per_atom": 42}, "notes_on_the_results": {"notes": ["Through its 8 Se, Y shares edges with 4 Y and 4 Ti, and corners with 2 Y. Through its 4 Se, Ti shares edges with 4 Y. That count leaves out Cs.", "No moments survive from a start with parallel spins.", "The band gap is indirect, from the zone-boundary point k = (0.5, 0, 0) to the zone-boundary point k = (0, 0, 0.5). The least direct gap lies at a point near k = (0.36, 0, −0.03). Here k is in the reciprocal axes of the conventional cell."], "on_the_method": {"known_error": "On compounds with a large volume per atom in our tests, it missed measured formation enthalpies by 0.06 eV per atom and volumes by 1.7% on average. Its competing phases and elements may have used any of our builds. Put on one zero, their energies agreed within 0.13 meV per atom in nine of ten, but about one magnetic run in fifty ended in another state."}}, "run_times": {"relaxation_and_ground_state": ["The learned potential PET-MAD, first guess at the structure, which DFT may not use (14 atoms): 21 s on 4 vCPUs (AMD EPYC).", "r²SCAN+rVV10 single point (14 atoms, 24 k-points, spin-polarised): 24 s on 4 vCPUs (Intel Xeon).", "r²SCAN+rVV10 single point (14 atoms, 90 k-points): 9 s on 16 vCPUs (Intel Xeon).", "r²SCAN+rVV10 relaxation (14 atoms, 24 k-points, 6 steps): 12 s on 16 vCPUs (Intel Xeon).", "r²SCAN+rVV10 single point with band energies, 2 runs (14 atoms, 24 k-points): 17 s (bands at 72 k-points) and 20 s (bands at 40 k-points) on 16 vCPUs (Intel Xeon).", "r²SCAN+rVV10 single point with band energies (14 atoms, 24 k-points, bands at 10 k-points): 31 s on 4 vCPUs (Intel Xeon).", "Together these used 21 vCPU-minutes."]}}